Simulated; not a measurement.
{"formula": "La2AgAu3Zn4", "space_group": "P-4m2", "property": "relaxed structure and formation energy", "method": {"name": "r²SCAN", "program": "our DFT code", "known_error": "On alloys and other crystals with few anions or none in our tests, it missed measured formation enthalpies by 0.05 eV per atom and volumes by 1.5% on average. Its competing phases and elements may have used any of our builds. Put on one zero, their energies agreed within 0.13 meV per atom in nine of ten, but about one magnetic run in fifty ended in another state."}, "notes": ["The values with spin–orbit coupling rest on a further run, with no atom moved. All the others leave it out. In our tests on six compounds, our DFT code and VASP differed by 0.01 eV per atom on average in the coupling's effect on the formation energy.", "The hull is built from a list of measured and predicted phases of these elements, in the same method. Most of those were relaxed by a learned potential and then loosely by DFT, which in a few left the potential's cell as it was.", "In our tests the cohesive energies of 22 transition metals missed by 0.4 eV per atom on average, and a compound carries its elements' errors in proportion.", "The states at the Fermi level are averaged over about 0.1 eV.", "A label such as Au1 counts that element's sites, in the structure's order.", "The formation energy is relative to double hcp La, fcc Ag, fcc Au and hcp Zn.", "Our list of phases has no other structure of this formula, so none was compared."], "values": {"formation_energy_eV_per_atom": -0.538, "energy_above_hull_meV_per_atom": 17, "cohesive_energy_eV_per_atom": 3.23, "band_gap_eV": 0.0, "states_at_fermi_level_per_eV_per_atom": 0.68, "unenhanced_sommerfeld_coefficient_mJ_per_K2_per_mol_of_atoms": 1.59, "density_g_per_cm3": 9.93, "volume_Å3_per_atom": 20.7, "magnetic_order": "none", "formation_energy_with_spin_orbit_eV_per_atom": -0.557, "band_gap_with_spin_orbit_eV": 0.0, "states_at_fermi_level_with_spin_orbit_per_eV_per_atom": 0.62, "dimensions_of_bonding": 3, "is_polar": false, "nearest_neighbours_Å": {"Au–Zn": 2.57, "Ag–Zn": 2.61, "La–Au": 3.29}, "neighbours": {"La": "6 Au (4 at 3.29 and 2 at 3.56 Å), 8 Zn (4 at 3.35 and 4 at 3.46 Å) and 2 Ag at 3.56 Å", "Ag": "4 Zn at 2.61 Å, 4 Au at 3.06 Å and 4 La at 3.56 Å [distorted cuboctahedron]", "Au1": "4 Zn at 2.61 Å, 4 Ag at 3.06 Å and 4 La at 3.56 Å [distorted cuboctahedron]", "Au2": "5 Zn (1 at 2.57 and 4 at 2.63 Å) and 4 La at 3.29 Å", "Zn1 and Zn2": "4 Au at 2.63 Å, 4 Zn at 3.06 Å and 4 La at 3.46 Å [distorted cuboctahedron]", "Zn3": "3 Au (1 at 2.57 and 2 at 2.61 Å), 2 Ag at 2.61 Å and 4 La at 3.35 Å"}, "lowest_mixture_of_other_formulas": [{"formula": "La3Au5Zn6", "space_group": "Immm", "share_of_atoms": 0.737, "formation_energy_eV_per_atom": -0.622, "structure_is_by_analogy": true}, {"formula": "LaAg8Zn4", "space_group": "I4/mmm", "share_of_atoms": 0.159, "formation_energy_eV_per_atom": -0.158, "structure_is_from": "OQMD"}, {"formula": "La3Au4Zn2", "space_group": "C2/m", "share_of_atoms": 0.083, "formation_energy_eV_per_atom": -0.798, "structure_is_from": "OQMD"}, {"formula": "La2Ag2Zn15", "space_group": "R-3m", "share_of_atoms": 0.021, "formation_energy_eV_per_atom": -0.282, "structure_is_from": "Alexandria"}], "energy_above_that_mixture_meV_per_atom": 17}, "structure": {"cell": {"a": 4.329, "c": 11.048}, "sites": [["La", "2g", 0, 0.5, 0.2553], ["Ag", "1a", 0, 0, 0], ["Au", "1b", 0.5, 0.5, 0], ["Au", "2g", 0, 0.5, 0.6356], ["Zn", "1c", 0.5, 0.5, 0.5], ["Zn", "1d", 0, 0, 0.5], ["Zn", "2g", 0, 0.5, 0.868]], "relaxed_in": "r²SCAN", "before_relaxation": {"source": "a calculated one from the Alexandria database", "space_group": "P-4m2", "cell": {"a": 4.321, "c": 11.371}, "sites": [["La", "2g", 0, 0.5, 0.2568], ["Ag", "1a", 0, 0, 0], ["Au", "1b", 0.5, 0.5, 0], ["Au", "2g", 0, 0.5, 0.6378], ["Zn", "1c", 0.5, 0.5, 0.5], ["Zn", "1d", 0, 0, 0.5], ["Zn", "2g", 0, 0.5, 0.8656]]}}, "notes_on_the_results": {"notes": ["DFT reaches this structure both by itself and after a learned potential has taken the relaxation's first steps. No distortion of lower symmetry was looked for, except any that an order of spins or orbitals brings, so the crystal may be unstable against one.", "No lower state came from starting with parallel or opposed spins."]}, "run_times": {"relaxation_and_ground_state": ["The learned potential PET-MAD, first guess at the structure, which DFT may not use (10 atoms): 15 s on 4 vCPUs (AMD EPYC).", "Our DFT code, r²SCAN single point, 10 runs: from 12 s (10 atoms, 144 k-points, light settings) to 58 s (20 atoms, 72 k-points, spin-polarised, light settings) on 4 vCPUs (AMD EPYC), summing to 5.2 min.", "Our DFT code, r²SCAN single point, 2 runs (20 atoms, 72 k-points, spin-polarised, light settings): 27 s each on 16 vCPUs (AMD EPYC).", "Our DFT code, r²SCAN relaxation, 2 runs (10 atoms, 196 k-points): 9 s (2 steps) and 22 s (9 steps) on 16 vCPUs (AMD EPYC).", "Our DFT code, r²SCAN relaxation (10 atoms, 100 k-points, 4 steps): 22 s on 4 vCPUs (AMD EPYC).", "Our DFT code, r²SCAN single point with band energies (10 atoms, 256 k-points, bands at 121 k-points): 15 s on 16 vCPUs (Intel Xeon).", "Our DFT code, r²SCAN single point with density of states (10 atoms, 147 k-points, 1,176-point k-mesh for the density of states): 14 s on 16 vCPUs (AMD EPYC).", "Our DFT code, r²SCAN+SOC single point with density of states (10 atoms, 147 k-points, 1,176-point k-mesh for the density of states): 47 s on 16 vCPUs (AMD EPYC).", "Together these used 66 vCPU-minutes."]}}